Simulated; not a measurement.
{"formula": "Sc2PtAs", "space_group": "Amm2", "property": "plasma frequency and Fermi velocity", "method": {"name": "r²SCAN", "program": "The DFT code and BoltzTraP2 26.3.1", "known_error": "In our tests on 28 metals, its plasma frequencies missed the measured ones by 13% in the median and were mostly too high, most of all in the magnets Fe and FeSn, at 1.7 and 2.6 times the measured."}, "notes": ["BoltzTraP2 interpolated the bands from 440 irreducible k-points. The sums over the Fermi surface are at 300 K, without spin–orbit coupling. The plasma frequency is Drude's, unscreened. All electrons are taken to have one mean free path λ, which isn't calculated. Correlations that make electrons heavier are left out."], "structure": {"cell": {"a": 3.999, "b": 3.735, "c": 10.171}, "sites": [["Sc", "2a", 0, 0, 0], ["Sc", "2b", 0.5, 0, 0.2827], ["Pt", "2a", 0, 0, 0.7365], ["As", "2b", 0.5, 0, 0.556]], "relaxed_in": "r²SCAN", "starting_structure": "a calculated one from the Alexandria database"}, "values": {"plasma_frequency_eV": 3.4, "rms_fermi_velocity_1e5_m_per_s": 4.9, "resistivity_times_mean_free_path_1e-16_ohm_m2": 22.0, "lowest_plasma_frequency_eV": 2.4, "highest_plasma_frequency_eV": 4.64, "resistivity_times_mean_free_path_along_best_axis_1e-16_ohm_m2": 13.3, "resistivity_times_mean_free_path_along_worst_axis_1e-16_ohm_m2": 34.3}, "ground_state": {"method": "r²SCAN", "program": "dft", "energy_above_hull_meV_per_atom": 95, "magnetic_order": "none"}, "notes_on_the_results": {"notes": ["The plasma frequency is 4.64 eV along b, 2.71 along a and 2.40 along c, with a root mean square of 3.40. On their own k-mesh, these sums have 0.35 states per eV and atom at the Fermi level.", "The resistivity times λ is 13.3 × 10⁻¹⁶ Ω m² along b, 31.2 along a and 34.3 along c, with a harmonic mean of 22.0."]}, "run_times": {"this_property": ["r²SCAN single point with band energies, 3 runs (4 atoms, 576 k-points): from 15 s (bands at 170 k-points) to 31 s (bands at 320 k-points) on 4 vCPUs, summing to 69 s.", "BoltzTraP2, band interpolation and Boltzmann transport, 2 runs (4 atoms, 3 bands): 5 s (170 irreducible k-points) and 5 s (440 irreducible k-points) on 4 vCPUs (AMD EPYC).", "Together these used 5.3 vCPU-minutes."]}}